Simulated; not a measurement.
{"series": "Responses to fields and strains: Hf0.5Zr0.5O2 with 3 X on cation sites and 3 anion vacancies, in a cell of 32 formula units, stress-free", "what_changes": "the element X", "about": "These values are gathered from the members' own records, and the series may have further members that aren't given here. A pair of members is compared in the methods that have both. The methods disagree on it if two put it in opposite orders, each by more than any stated margin, and it's otherwise too close to tell if one is within that margin. Signs are counted likewise. A percentage is null where the mean size is within the margin. Agreement between methods doesn't show that they're right.", "quantities": [{"quantity": "the polar phase's mean static permittivity", "methods_and_checks": ["DFT, for one domain at 0 K, from structures that the learned potential PET-MAD proposed. Each functional has its own relaxations. Against measurements, the static permittivity of stress-free cells in r²SCAN+rVV10 had errors of −31 to +145% (8 values) in HfO2 and its alloys and −11 to +27% (6 values) in ZrO2 and its alloys."], "members": [{"member": "Sr", "r²SCAN+rVV10": 24.5, "r²SCAN": 25.1, "PBEsol": 25.5, "LDA": 25.1, "HSE06": 24.3}, {"member": "Mg", "note": "Its own record lists a doubt. In LDA the polar cell would deform if it were wholly free, so its permittivity is only that of a held cell.", "r²SCAN+rVV10": 24.9, "r²SCAN": 25.1, "PBEsol": 26.5, "HSE06": 24.6}, {"member": "Ca", "note": "In r²SCAN and HSE06 the polar cell lies 25 to 28% of the way from the pure phase to the tetragonal phase, so its piezoelectric constants can be far from an undistorted one's. Of two searches for the stress-free polar phase, before any neutral vacancy was added, the less distorted cell was kept, which lay 24% of the way to another phase or variant. The other, at 41%, was 36 meV per formula unit lower in r²SCAN+rVV10. In HSE06 the polar cell would deform if it were wholly free, so its permittivity is only that of a held cell. The polar phase's ions don't respond linearly to fields of ±1 MV/cm in r²SCAN+rVV10, so its linear values may hold only for much smaller ones.", "r²SCAN+rVV10": 28.8, "r²SCAN": 28.8, "PBEsol": 27.8}, {"member": "Ba", "note": "Its own record lists a doubt. Of two searches for the stress-free polar phase, before any neutral vacancy was added, the less distorted cell was kept, which lay 16% of the way to another phase or variant. The other, at 28%, was 10 meV per formula unit lower in r²SCAN+rVV10.", "r²SCAN+rVV10": 26.2, "PBEsol": 30.0, "LDA": 29.1}, {"member": "Be", "r²SCAN+rVV10": 21.5, "r²SCAN": 23.0, "PBEsol": 22.6, "LDA": 21.2, "HSE06": 21.8}, {"member": "Zn", "note": "Its own record lists a doubt. The polar phase's ions don't respond linearly to fields of ±1 MV/cm in r²SCAN+rVV10, so its linear values may hold only for much smaller ones. The polar phase's ions don't respond linearly to strains of ±0.5% in r²SCAN+rVV10, so its linear values may hold only for much smaller ones.", "r²SCAN+rVV10": 24.8, "r²SCAN": 25.1, "PBEsol": 25.9, "LDA": 25.6, "HSE06": 24.5}, {"member": "Cd", "note": "In every method the polar cell lies 35 to 37% of the way from the pure phase to the tetragonal phase, so its piezoelectric constants can be far from an undistorted one's. Of two searches for the stress-free polar phase, before any neutral vacancy was added, the less distorted cell was kept, which lay 34% of the way to another phase or variant. The other, at 39%, was 5 meV per formula unit lower in r²SCAN+rVV10. The polar phase's ions don't respond linearly to fields of ±1 MV/cm in r²SCAN+rVV10, so its linear values may hold only for much smaller ones.", "r²SCAN+rVV10": 28.5, "r²SCAN": 31.0, "PBEsol": 30.9, "HSE06": 30.1}, {"member": "Pb", "r²SCAN+rVV10": 25.3, "r²SCAN": 26.8, "PBEsol": 27.2, "LDA": 25.3, "HSE06": 26.5}, {"member": "Ni", "note": "Its own record lists a doubt. In PBEsol the polar phase's gap is under 0.6 eV, where a functional's error in the gap can weigh heavily on the responses.", "r²SCAN+rVV10": 22.9, "r²SCAN": 23.4, "PBEsol": 23.9, "HSE06": 22.9}, {"member": "Co", "r²SCAN+rVV10": 24.9, "r²SCAN": 24.9, "HSE06": 24.2}, {"member": "Mn", "note": "Its own record lists a doubt. In LDA the polar phase's gap is under 0.6 eV, where a functional's error in the gap can weigh heavily on the responses.", "r²SCAN+rVV10": 24.5, "r²SCAN": 24.9, "PBEsol": 25.8, "LDA": 25.4, "HSE06": 24.5}]}, {"quantity": "the polar phase's e33, in C/m²", "methods_and_checks": ["DFT, for one domain at 0 K, from structures that the learned potential PET-MAD proposed. Each functional has its own relaxations. Signs are for an axis along the polarisation, as counted from the fluorite structure. This quantity wasn't checked against measurements in HfO2 or ZrO2."], "members": [{"member": "Sr", "r²SCAN": -1.16, "PBEsol": -1.13, "LDA": -1.21, "HSE06": -1.1}, {"member": "Mg", "note": "Its own record lists a doubt. In LDA the polar cell would deform if it were wholly free.", "r²SCAN": -0.73, "PBEsol": -0.84, "HSE06": -0.56}, {"member": "Ca", "note": "In r²SCAN and HSE06 the polar cell lies 25 to 28% of the way from the pure phase to the tetragonal phase, so its piezoelectric constants can be far from an undistorted one's. Of two searches for the stress-free polar phase, before any neutral vacancy was added, the less distorted cell was kept, which lay 24% of the way to another phase or variant. The other, at 41%, was 36 meV per formula unit lower in r²SCAN+rVV10. In HSE06 the polar cell would deform if it were wholly free. The polar phase's ions don't respond linearly to fields of ±1 MV/cm in r²SCAN+rVV10, so its linear values may hold only for much smaller ones.", "r²SCAN": -0.77, "PBEsol": -0.68}, {"member": "Ba", "note": "Its own record lists a doubt. Of two searches for the stress-free polar phase, before any neutral vacancy was added, the less distorted cell was kept, which lay 16% of the way to another phase or variant. The other, at 28%, was 10 meV per formula unit lower in r²SCAN+rVV10.", "PBEsol": -2.19, "LDA": -2.55}, {"member": "Be", "r²SCAN": -0.8, "PBEsol": -0.66, "LDA": -0.81}, {"member": "Zn", "note": "Its own record lists a doubt. The polar phase's ions don't respond linearly to fields of ±1 MV/cm in r²SCAN+rVV10, so its linear values may hold only for much smaller ones. The polar phase's ions don't respond linearly to strains of ±0.5% in r²SCAN+rVV10, so its linear values may hold only for much smaller ones.", "r²SCAN": -0.76, "PBEsol": -0.91, "LDA": -1.13, "HSE06": -0.72}, {"member": "Cd", "note": "In every method the polar cell lies 35 to 37% of the way from the pure phase to the tetragonal phase, so its piezoelectric constants can be far from an undistorted one's. Of two searches for the stress-free polar phase, before any neutral vacancy was added, the less distorted cell was kept, which lay 34% of the way to another phase or variant. The other, at 39%, was 5 meV per formula unit lower in r²SCAN+rVV10. The polar phase's ions don't respond linearly to fields of ±1 MV/cm in r²SCAN+rVV10, so its linear values may hold only for much smaller ones.", "r²SCAN": -0.74, "PBEsol": -0.34, "HSE06": -0.51}, {"member": "Pb", "r²SCAN": -1.64, "PBEsol": -1.69, "LDA": -1.76, "HSE06": -1.67}, {"member": "Ni", "note": "Its own record lists a doubt. In PBEsol the polar phase's gap is under 0.6 eV, where a functional's error in the gap can weigh heavily on the responses.", "r²SCAN": -0.83, "PBEsol": -0.87, "HSE06": -0.66}, {"member": "Co", "r²SCAN": -0.84, "HSE06": -0.68}, {"member": "Mn", "note": "Its own record lists a doubt. In LDA the polar phase's gap is under 0.6 eV, where a functional's error in the gap can weigh heavily on the responses.", "r²SCAN": -0.94, "PBEsol": -1.05, "HSE06": -0.79}]}, {"quantity": "the polar phase's d33 with its plane clamped, in pm/V", "methods_and_checks": ["DFT, for one domain at 0 K, from structures that the learned potential PET-MAD proposed. Each functional has its own relaxations. Signs are for an axis along the polarisation, as counted from the fluorite structure. This quantity wasn't checked against measurements in HfO2 or ZrO2."], "members": [{"member": "Sr", "r²SCAN": -3.63, "PBEsol": -3.63, "LDA": -3.65, "HSE06": -3.44}, {"member": "Mg", "note": "Its own record lists a doubt. In LDA the polar cell would deform if it were wholly free.", "r²SCAN": -1.76, "PBEsol": -2.04, "HSE06": -1.16}, {"member": "Ca", "note": "In r²SCAN and HSE06 the polar cell lies 25 to 28% of the way from the pure phase to the tetragonal phase, so its piezoelectric constants can be far from an undistorted one's. Of two searches for the stress-free polar phase, before any neutral vacancy was added, the less distorted cell was kept, which lay 24% of the way to another phase or variant. The other, at 41%, was 36 meV per formula unit lower in r²SCAN+rVV10. In HSE06 the polar cell would deform if it were wholly free. The polar phase's softest strain has a modulus of 36 GPa in r²SCAN+rVV10, 27 GPa in r²SCAN and 52 GPa in PBEsol, so the constants d that involve it are uncertain. The polar phase's ions don't respond linearly to fields of ±1 MV/cm in r²SCAN+rVV10, so its linear values may hold only for much smaller ones.", "r²SCAN": -2.08, "PBEsol": -1.84}, {"member": "Ba", "note": "Its own record lists a doubt. Of two searches for the stress-free polar phase, before any neutral vacancy was added, the less distorted cell was kept, which lay 16% of the way to another phase or variant. The other, at 28%, was 10 meV per formula unit lower in r²SCAN+rVV10.", "PBEsol": -8.01, "LDA": -8.57}, {"member": "Be", "r²SCAN": -2.35, "PBEsol": -1.98, "LDA": -2.34, "HSE06": -1.86}, {"member": "Zn", "note": "Its own record lists a doubt. The polar phase's ions don't respond linearly to fields of ±1 MV/cm in r²SCAN+rVV10, so its linear values may hold only for much smaller ones. The polar phase's ions don't respond linearly to strains of ±0.5% in r²SCAN+rVV10, so its linear values may hold only for much smaller ones.", "r²SCAN": -2.11, "PBEsol": -2.63, "LDA": -3.08, "HSE06": -1.94}, {"member": "Cd", "note": "In every method the polar cell lies 35 to 37% of the way from the pure phase to the tetragonal phase, so its piezoelectric constants can be far from an undistorted one's. Of two searches for the stress-free polar phase, before any neutral vacancy was added, the less distorted cell was kept, which lay 34% of the way to another phase or variant. The other, at 39%, was 5 meV per formula unit lower in r²SCAN+rVV10. The polar phase's ions don't respond linearly to fields of ±1 MV/cm in r²SCAN+rVV10, so its linear values may hold only for much smaller ones.", "r²SCAN": -3.32, "PBEsol": -1.17, "HSE06": -1.94}, {"member": "Pb", "r²SCAN": -5.22, "PBEsol": -5.67, "LDA": -5.66, "HSE06": -5.36}, {"member": "Ni", "note": "Its own record lists a doubt. In PBEsol the polar phase's gap is under 0.6 eV, where a functional's error in the gap can weigh heavily on the responses.", "r²SCAN": -2.32, "PBEsol": -2.61, "HSE06": -1.81}, {"member": "Co", "r²SCAN": -2.06, "HSE06": -1.51}, {"member": "Mn", "note": "Its own record lists a doubt. In LDA the polar phase's gap is under 0.6 eV, where a functional's error in the gap can weigh heavily on the responses.", "r²SCAN": -2.54, "PBEsol": -2.95, "LDA": -3.25, "HSE06": -2.02}]}, {"quantity": "the tetragonal phase's mean static permittivity", "methods_and_checks": ["DFT, for one domain at 0 K, from structures that the learned potential PET-MAD proposed. Each functional has its own relaxations. Against measurements, the static permittivity of stress-free cells in r²SCAN+rVV10 had errors of −31 to +145% (8 values) in HfO2 and its alloys and −11 to +27% (6 values) in ZrO2 and its alloys."], "members": [{"member": "Sr", "note": "In r²SCAN+rVV10 it's nearer to the cubic phase than to the tetragonal one. In every method the tetragonal cell has distorted with the cell's own period, and only 39 to 66% of the Hf and Zr that could have eight bonds keep them. That can halve its permittivity. In r²SCAN+rVV10 the tetragonal cell would deform if it were wholly free, so its permittivity is only that of a held cell. The other methods weren't tested for that.", "PBEsol": 36.5, "LDA": 29.7}, {"member": "Mg", "note": "In r²SCAN the tetragonal cell has distorted with the cell's own period, and only 77% of the Hf and Zr that could have eight bonds keep them. That can halve its permittivity. The other methods are in a less distorted form.", "r²SCAN+rVV10": 32.0, "r²SCAN": 35.8, "PBEsol": 34.6, "LDA": 31.7, "HSE06": 36.0}, {"member": "Ca", "note": "In r²SCAN+rVV10 it's nearer to the cubic phase than to the tetragonal one. In every method the tetragonal cell has distorted with the cell's own period, and only 22 to 33% of the Hf and Zr that could have eight bonds keep them. That can halve its permittivity.", "r²SCAN+rVV10": 25.3, "r²SCAN": 26.6, "PBEsol": 26.7, "LDA": 26.0, "HSE06": 25.0}, {"member": "Ba", "note": "In every method the tetragonal cell has distorted with the cell's own period, and only 28 to 55% of the Hf and Zr that could have eight bonds keep them. That can halve its permittivity.", "r²SCAN+rVV10": 29.6, "r²SCAN": 33.1, "PBEsol": 32.0, "LDA": 29.2, "HSE06": 29.5}, {"member": "Be", "note": "In every method the tetragonal cell has distorted with the cell's own period, and only 72 to 77% of the Hf and Zr that could have eight bonds keep them. That can halve its permittivity.", "r²SCAN+rVV10": 30.7, "r²SCAN": 32.9, "PBEsol": 33.2, "LDA": 30.1, "HSE06": 32.0}, {"member": "Zn", "note": "In every method the tetragonal cell has distorted with the cell's own period, and only 39% of the Hf and Zr that could have eight bonds keep them. That can halve its permittivity.", "r²SCAN+rVV10": 25.3, "r²SCAN": 26.6, "PBEsol": 27.1, "LDA": 25.5, "HSE06": 25.7}, {"member": "Cd", "note": "In every method the tetragonal cell has distorted with the cell's own period, and only 44 to 61% of the Hf and Zr that could have eight bonds keep them. That can halve its permittivity. In r²SCAN+rVV10 the tetragonal cell would deform if it were wholly free, so its permittivity is only that of a held cell. The other methods weren't tested for that.", "PBEsol": 31.0, "LDA": 32.9, "HSE06": 30.3}, {"member": "Pb", "note": "In every method the tetragonal cell has distorted with the cell's own period, and only 33 to 39% of the Hf and Zr that could have eight bonds keep them. That can halve its permittivity.", "r²SCAN+rVV10": 28.5, "r²SCAN": 29.4, "PBEsol": 30.2, "LDA": 29.4, "HSE06": 28.6}, {"member": "Ni", "note": "In every method the tetragonal cell has distorted with the cell's own period, and only 44 to 61% of the Hf and Zr that could have eight bonds keep them. That can halve its permittivity. The tetragonal phase's atoms moved further after its cell was relaxed, which leaves a stress of 0.5 GPa in r²SCAN.", "r²SCAN+rVV10": 31.0, "r²SCAN": 27.1, "LDA": 29.4, "HSE06": 26.0}, {"member": "Co", "note": "In every method the tetragonal cell has distorted with the cell's own period, and only 50 to 72% of the Hf and Zr that could have eight bonds keep them. That can halve its permittivity. In PBEsol the tetragonal phase's gap is under 0.6 eV, where a functional's error in the gap can weigh heavily on the responses.", "r²SCAN+rVV10": 31.1, "r²SCAN": 30.8, "PBEsol": 30.5, "HSE06": 29.9}, {"member": "Mn", "note": "In every method the tetragonal cell has distorted with the cell's own period, and only 39 to 44% of the Hf and Zr that could have eight bonds keep them. That can halve its permittivity. The tetragonal phase's ions don't respond linearly to fields of ±1 MV/cm in r²SCAN+rVV10, so its linear values may hold only for much smaller ones.", "r²SCAN+rVV10": 31.2, "r²SCAN": 35.5, "PBEsol": 36.0, "LDA": 29.2, "HSE06": 32.0}]}, {"quantity": "the monoclinic phase's mean static permittivity", "methods_and_checks": ["DFT, for one domain at 0 K, from structures that the learned potential PET-MAD proposed. Each functional has its own relaxations. Against measurements, the static permittivity of stress-free cells in r²SCAN+rVV10 had errors of −31 to +145% (8 values) in HfO2 and its alloys and −11 to +27% (6 values) in ZrO2 and its alloys."], "members": [{"member": "Sr", "r²SCAN+rVV10": 19.8, "r²SCAN": 19.6, "PBEsol": 20.0, "LDA": 19.1, "HSE06": 18.9}, {"member": "Mg", "r²SCAN+rVV10": 17.4, "r²SCAN": 17.7, "PBEsol": 18.2, "LDA": 17.3, "HSE06": 17.2}, {"member": "Ca", "r²SCAN+rVV10": 17.8, "r²SCAN": 18.2, "PBEsol": 18.7, "LDA": 17.7, "HSE06": 17.6}, {"member": "Ba", "r²SCAN+rVV10": 19.8, "r²SCAN": 20.4, "PBEsol": 20.8, "LDA": 19.6, "HSE06": 19.7}, {"member": "Be", "r²SCAN+rVV10": 17.0, "r²SCAN": 17.4, "PBEsol": 17.9, "LDA": 16.9, "HSE06": 16.8}, {"member": "Zn", "r²SCAN+rVV10": 18.3, "r²SCAN": 18.7, "PBEsol": 19.2, "LDA": 18.2, "HSE06": 18.1}, {"member": "Cd", "r²SCAN+rVV10": 18.7, "r²SCAN": 19.1, "PBEsol": 19.7, "LDA": 18.6, "HSE06": 18.7}, {"member": "Pb", "r²SCAN+rVV10": 23.3, "r²SCAN": 21.8, "PBEsol": 22.1, "LDA": 23.0, "HSE06": 21.0}, {"member": "Ni", "note": "Its own record lists a doubt. In PBEsol the monoclinic phase's gap is under 0.6 eV, where a functional's error in the gap can weigh heavily on the responses.", "r²SCAN+rVV10": 17.6, "r²SCAN": 18.0, "PBEsol": 18.8, "HSE06": 17.5}, {"member": "Co", "note": "Its own record lists a doubt. In LDA the monoclinic phase's gap is under 0.6 eV, where a functional's error in the gap can weigh heavily on the responses.", "r²SCAN+rVV10": 17.6, "r²SCAN": 18.0, "PBEsol": 18.6, "LDA": 17.9, "HSE06": 17.3}, {"member": "Mn", "r²SCAN+rVV10": 17.9, "r²SCAN": 18.3, "PBEsol": 19.0, "LDA": 18.1, "HSE06": 17.6}], "agreement": {"margin": 0.2, "all methods": {"on_each_member's_sign": {"agree": 11, "disagree": 0}, "on_each_pair's_order": {"agree": 44, "disagree": 0, "too_close_to_tell": 11}}, "r²SCAN against r²SCAN+rVV10": {"on_each_member's_sign": {"agree": 11, "disagree": 0}, "on_each_pair's_order": {"agree": 48, "disagree": 0, "too_close_to_tell": 7}, "mean_difference": 0.182, "mean_absolute_difference_as_percent_of_the_mean_size": 2.6, "mean_absolute_difference_in_changes_between_members_as_percent_of_their_mean_size": 26.2}, "PBEsol against r²SCAN+rVV10": {"on_each_member's_sign": {"agree": 11, "disagree": 0}, "on_each_pair's_order": {"agree": 46, "disagree": 0, "too_close_to_tell": 9}, "mean_difference": 0.709, "mean_absolute_difference_as_percent_of_the_mean_size": 5.0, "mean_absolute_difference_in_changes_between_members_as_percent_of_their_mean_size": 32.7}, "HSE06 against r²SCAN+rVV10": {"on_each_member's_sign": {"agree": 11, "disagree": 0}, "on_each_pair's_order": {"agree": 46, "disagree": 0, "too_close_to_tell": 9}, "mean_difference": -0.436, "mean_absolute_difference_as_percent_of_the_mean_size": 2.3, "mean_absolute_difference_in_changes_between_members_as_percent_of_their_mean_size": 30.8}, "LDA against r²SCAN+rVV10": {"on_each_member's_sign": {"agree": 10, "disagree": 0}, "on_each_pair's_order": {"agree": 39, "disagree": 0, "too_close_to_tell": 6}, "mean_difference": -0.12, "mean_absolute_difference_as_percent_of_the_mean_size": 1.2, "mean_absolute_difference_in_changes_between_members_as_percent_of_their_mean_size": 14.8}}}]}